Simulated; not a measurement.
{"formula": "Zr2FeIr", "space_group": "P4/mmm", "property": "magnetic ground state among collinear orders", "method": {"name": "r²SCAN", "program": "dft", "known_error": "On metals of V to Ni other than oxides and halides in our tests, it told rightly whether a magnet has a net moment or is an antiferromagnet in 82 of 96, made strong magnets' net moments 14% too large on average, and gave moments to 13 of 22 that have no magnetic order. Its competing phases and elements may have used any of our builds. Put on one zero, their energies agreed within 0.13 meV per atom in nine of ten, but about one magnetic run in fifty ended in another state."}, "notes": ["The moments are spins alone, and a site's is that within a sphere whose radius is about 0.4 of its atom's shortest bond.", "The values with spin–orbit coupling rest on a further run, with no atom moved and the spins started along c. All the others leave it out.", "The polarisation is averaged over about 0.1 eV.", "Moments that are too large can reverse the polarisation's sign, as they do in iron.", "r²SCAN puts the magnetic metals Cr, Fe and Co too low in energy beside many of their compounds, so one that has been made can seem unstable, most of all where that element is among its competing phases.", "In our tests r²SCAN made most magnetic metals' net moments too large, a few by over half. A weak moment can be several times too large, and even a large one may not be real."], "caution": "Some of these results are doubtful; see the notes after them.", "structure": {"cell": {"a": 3.242, "c": 6.521}, "sites": [["Zr", "2g", 0, 0, 0.2413], ["Fe", "1c", 0.5, 0.5, 0], ["Ir", "1d", 0.5, 0.5, 0.5]], "relaxed_in": "r²SCAN", "starting_structure": "a calculated one from the Alexandria database"}, "values": {"magnetic_order": "ferromagnetic", "kind_of_order_is_decided_in_this_method": true, "net_moment_μB_per_formula_unit": 0.96, "magnetisation_T": 0.16, "site_moments_μB": {"Zr": -0.27, "Fe": 1.82, "Ir": 0.17}, "spin_polarisation_at_fermi_level_percent": 51, "with_spin_orbit": {"sizes_of_spin_moments_μB": {"Zr": 0.26, "Fe": 1.82, "Ir": 0.17}, "net_spin_moment_μB_per_formula_unit": 0.96}, "without_it_on_the_same_k_points": {"sizes_of_spin_moments_μB": {"Zr": 0.27, "Fe": 1.82, "Ir": 0.17}, "net_spin_moment_μB_per_formula_unit": 0.96}, "list_of_orders": [{"order": "parallel spins", "energy_meV_per_magnetic_atom": 0}, {"order": "spins opposed in none of the Fe–Fe pairs at 3.24 Å, none at 4.59 Å and half at 6.51 Å", "energy_meV_per_magnetic_atom": 26}, {"order": "spins opposed in none of the Fe–Fe pairs at 3.24 Å, none at 4.59 Å and all at 6.51 Å", "energy_meV_per_magnetic_atom": 78}, {"order": "spins opposed in half of the Fe–Fe pairs at 3.24 Å, all at 4.59 Å and none at 6.51 Å", "energy_meV_per_magnetic_atom": 80}, {"order": "spins opposed in all of the Fe–Fe pairs at 3.24 Å, none at 4.59 Å and none at 6.51 Å", "energy_meV_per_magnetic_atom": 166}]}, "ground_state": {"method": "r²SCAN", "program": "dft", "energy_above_hull_meV_per_atom": 95}, "notes_on_the_results": {"notes": ["By their coarse meshes of k-points, the list's energies can be several meV off.", "Another structure of this formula, one built by analogy with a form of Hf₂FeIr, in space group Fm-3m, lies 36 meV per atom below the crystal.", "The opposed moments on Zr are too small to count in the order's name, and over 0.5 μB they would make it ferrimagnetic.", "This is the lowest state found from 13 collinear starts. The list's distances and energies, per Fe, are from rougher runs with fewer k-points, on the structure relaxed from parallel spins. With the two compared states relaxed and with the full k-points, the best other state lies 21 meV per Fe higher. The best other state turns over less often than the simplest orders do, as with two layers up and two down, or unevenly, as with one spin in four. Against parallel spins, the lowest of the simplest lies at +67 meV per Fe with the full k-points. The list leaves out further states, from +134 up."]}}